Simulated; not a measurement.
{"formula": "LaTiSi2O7", "space_group": "C2", "property": "a calculation that gave no result", "of": {"calculation": "magnetocrystalline anisotropy", "settings": {"functional": "r2SCAN", "self-consistent": false}}, "method": {"name": "magnetocrystalline anisotropy, for the crystal as relaxed in r²SCAN+U (U = 1.4 eV on Ti)", "program": "dft"}, "notes": ["The remaining notes are on the crystal's structure and ground state.", "r²SCAN+U can choose the wrong magnetic order, or give one to a crystal that really has none.", "A U can give moments to a compound with one d electron that really has none, as it does the metal SrVO₃, and VO₂, whose ions really pair."], "caution": "The crystal's structure or ground state is in some doubt; see the notes after the results.", "structure": {"cell": {"a": 6.865, "b": 8.676, "c": 4.66, "beta": 98.86}, "sites": [["La", "2a", 0, 0, 0], ["Ti", "2a", 0, 0.6053, 0], ["Si", "4c", 0.216, 0.2818, 0.422], ["O", "2b", 0, 0.2181, 0.5], ["O", "4c", 0.132, 0.7882, 0.2785], ["O", "4c", 0.1925, 0.4411, 0.2395], ["O", "4c", 0.2205, 0.6421, 0.7819]], "relaxed_in": "r²SCAN+U (U = 1.4 eV on Ti)", "starting_structure": "a calculated one from the Alexandria database"}, "ground_state": {"method": "r²SCAN+U", "program": "dft", "energy_above_hull_meV_per_atom": 28, "magnetic_order": "ferromagnetic", "kind_of_order_is_decided_in_this_method": false}, "notes_on_the_results": {"notes": ["The anisotropy is not settled, since second variation couldn't be solved, and self-consistent runs alone aren't made for an order of so low a symmetry. The finest k-mesh has 75 points, with a smearing of 0.05 eV.", "The remaining notes are on the crystal's structure and ground state.", "The magnetic order is undecided, since the lowest states are too close to rank with confidence."]}, "run_times": {"this_calculation": ["r²SCAN single point with force-theorem magnetic anisotropy, stopped by an error (11 atoms, 75 k-points, spin-polarised): 21 s on 16 vCPUs (AMD EPYC).", "r²SCAN single point (11 atoms, 75 k-points, spin-polarised): 35 s on 4 vCPUs (AMD EPYC).", "pymatgen, Ewald sums of magnetic dipoles: 1 s on 4 vCPUs (AMD EPYC).", "Together these used 8.0 vCPU-minutes."]}}